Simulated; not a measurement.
{"formula": "Ti4O5", "space_group": "I4/m", "property": "relaxed structure and formation energy", "method": {"name": "r²SCAN+U (U = 1.4 eV on Ti)", "program": "dft", "known_error": "On oxides and halides with a U in our tests, it missed measured formation enthalpies by 0.03 eV per atom and volumes by 1% on average. Its competing phases and elements may have used any of our builds. Put on one zero, their energies agreed within 0.13 meV per atom in nine of ten, but about one magnetic run in fifty ended in another state."}, "notes": ["A learned potential took the relaxation's first steps, and DFT finished it. No distortion of lower symmetry was looked for, except any that an order of spins or orbitals brings, so the crystal may be unstable against one.", "The hull is built from a list of measured and predicted phases of these elements, in the same method. Most of those were relaxed by a learned potential and then loosely by DFT, which in a few left the potential's cell as it was.", "The energies of the metals with a U, and of O₂, F₂ and Cl₂, each have a shift that is fitted to measured formation enthalpies.", "A label such as O1 counts that element's sites, in the structure's order.", "The formation energy is relative to Ti's fitted energy and O₂'s fitted energy.", "Our list of phases has no other structure of this formula, so none was compared.", "In our tests on six oxides and oxyhalides of Ti or V with one d electron, the gap in r²SCAN with a U was 0.1 to 0.7 eV too narrow in three, but about 0.8 too wide in the three whose measured gaps are only 0.1 to 0.2 eV.", "r²SCAN+U can choose the wrong magnetic order, or give one to a crystal that really has none.", "A U can give moments to a compound with one d electron that really has none, as it does the metal SrVO₃, and VO₂, whose ions really pair."], "caution": "Some of these results are doubtful; see the notes after them.", "structure": {"cell": {"a": 6.704, "c": 4.228}, "sites": [["Ti", "8h", 0.1054, 0.2852, 0], ["O", "2a", 0, 0, 0], ["O", "8h", 0.187, 0.59, 0]], "relaxed_in": "r²SCAN+U (U = 1.4 eV on Ti)", "before_relaxation": {"source": "a calculated one from the Materials Project", "space_group": "I4/m", "cell": {"a": 6.612, "c": 4.151}, "sites": [["Ti", "8h", 0.1087, 0.2835, 0], ["O", "2a", 0, 0, 0], ["O", "8h", 0.1893, 0.5911, 0]]}}, "values": {"formation_energy_eV_per_atom": -2.902, "energy_above_hull_meV_per_atom": 10, "band_gap_eV": 0.57, "gap_is_direct": false, "least_direct_gap_eV": 1.03, "density_g_per_cm3": 4.74, "volume_Å3_per_atom": 10.56, "magnetic_order": "antiferromagnetic", "kind_of_order_is_decided_in_this_method": true, "net_moment_μB_per_formula_unit": 0.0, "dimensions_of_bonding": 3, "is_polar": false, "nearest_neighbours_Å": {"Ti–O": 2.04}, "neighbours": {"Ti": "6 O at 2.04 to 2.15 Å [TiO₆ octahedron, angles 82 to 94°]", "O1": "4 Ti at 2.04 Å", "O2": "5 Ti (3 at 2.12, 1 at 2.13 and 1 at 2.15 Å)"}, "shortest_distances_of_other_pairs_Å": {"Ti–Ti": 2.88}, "lowest_mixture_of_other_formulas": [{"formula": "Ti2O3", "space_group": "Immm", "share_of_atoms": 0.926, "formation_energy_eV_per_atom": -3.146, "structure_is_from": "OQMD"}, {"formula": "Ti", "share_of_atoms": 0.074}], "energy_above_that_mixture_meV_per_atom": 10}, "notes_on_the_results": {"notes": ["Through its 6 O, Ti shares edges with 9 Ti, and corners with 5 Ti (Ti–O–Ti 168 to 180°).", "The relaxed crystal is itself among the listed phases, one from the Materials Project, and the Materials Project or the COD lists a sample in its space group.", "The lowest calculated mixture of competing phases rests on the fitted energy of Ti, with which that metal's compounds are usually off by 0.1 eV for each of its atoms, and seldom by over 0.3. Alloys and other metal-rich compounds of Ti are left out in r²SCAN+U, and one of them might lower the mixture.", "In its magnetic order, a distortion strains the crystal by up to 1.7% and shifts atoms by up to 0.03 Å, which is averaged out in the structure that is given. Before that averaging, half of Ti has 6 O at 2.05 to 2.16 Å and half has 6 O (1 at 2.03, 1 at 2.11 and 4 at 2.13 Å).", "Occupations of the d shells' natural orbitals, out of 1 for each spin, with U = 1.4 eV on Ti: Ti, majority 0.88, 0.51, 0.20, 0.17, 0.12 and minority 0.18, 0.16, 0.12 × 2, 0.10.", "The electrons with a U may settle in several states, and this is the lowest that a search found in this cell.", "The band gap is indirect, from the zone-boundary point k = (0.5, 0, 0.5) to the zone-boundary point k = (1, 0, 0). The least direct gap lies at the zone-boundary point k = (0.5, 0.5, 0). Here k is in the reciprocal axes of the conventional cell."]}, "run_times": {"relaxation_and_ground_state": ["r²SCAN+U single point, 30 runs: from 5 s (9 atoms, 96 k-points, spin-polarised) to 85 s (9 atoms, 180 k-points, spin-polarised, light settings) on 4 vCPUs (AMD EPYC), summing to 8.8 min.", "r²SCAN+U single point, 30 runs (spin-polarised): from 7 s (18 atoms, 90 k-points, light settings) to 54 s (18 atoms, 120 k-points, light settings) on 16 vCPUs (AMD EPYC), summing to 8.4 min.", "r²SCAN+U relaxation, 12 runs (spin-polarised): from 8 s (9 atoms, 384 k-points, 3 steps) to 2.3 min (18 atoms, 120 k-points, 10 steps) on 16 vCPUs (AMD EPYC), summing to 7.1 min.", "r²SCAN+U single point, 4 runs (9 atoms, spin-polarised): from 41 s to 1.9 min (both of those: 180 k-points, light settings) on 4 vCPUs (AMD EPYC), summing to 5.8 min.", "r²SCAN+U search for the lowest filling of the orbitals, 6 runs (9 atoms, spin-polarised, light settings): from 22 s (36 k-points) to 2.6 min (45 k-points) on 4 vCPUs (AMD EPYC), summing to 7.1 min.", "r²SCAN+U single point, 4 runs (9 atoms, 96 k-points, spin-polarised): 12 to 23 s each on 4 vCPUs (AMD EPYC), summing to 78 s.", "r²SCAN+U relaxation, 4 runs (9 atoms, spin-polarised): from 37 s (1,008 k-points, 2 steps) to 56 s (384 k-points, 11 steps) on 16 vCPUs (AMD EPYC), summing to 3.1 min.", "r²SCAN+U single point with band energies, 2 runs (9 atoms, 384 k-points, spin-polarised): 13 s (bands at 68 k-points) and 26 s (bands at 362 k-points) on 16 vCPUs (AMD EPYC).", "Together these used 6.7 vCPU-hours."]}}